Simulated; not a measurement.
{"reaction": "Sn(NH2)(NMe2)3 → Sn(NMe2)3 + NH2", "what": "Loss of NH2 from amidotris(dimethylamido)tin as a radical, in the gas", "ligands": {"NH2": "amido", "NMe2": "dimethylamido"}, "about": "Each species is calculated as one uncharged molecule in vacuum, in its lowest form found, whatever its form in a real solid, liquid or vapour. Molecules are chosen to fill series, and some have never been made.", "series": ["Loss of NH2 from M(NH2)(NMe2)3 as a radical, in the gas", "Loss of X from Sn(NMe2)3X as a radical, in the gas", "Loss of NH2 from Sn(NH2)Z3 as a radical, in the gas", "Loss of NH2 from Sn(NH2)ₙ(NMe2)₄₋ₙ as a radical, in the gas"], "method": {"program": "The DFT code, in Gaussian basis sets, with all electrons and scalar relativity (X2C).", "structures": "Shapes, conformers and spins were searched with the learned potential OrbMol-v2. The lowest few of each spin were then relaxed in PBE0-D3(BJ), which also gave the harmonic vibrations. That used x2c-TZVPPall on C and H, and the energies' basis on other atoms.", "energies": "Single points on those structures, each with a search for lower electronic states, in x2c-TZVPPall (quadruple zeta from K on) with added diffuse functions, and with no counterpoise correction. Open shells are unrestricted, and so is a singlet where that lowers it. Each species has the spin that is lowest in ωB97M-V, which is the main method. ωB97M(2) is a double hybrid.", "CCSD(T)": "On restricted Hartree–Fock orbitals, in x2c-TZVPPall, plus MP2's change on going to x2c-QZVPPall with added diffuse functions. Hf to Hg instead have cc-pwCVTZ-PP and cc-pwCVQZ-PP, with core potentials. The valence is correlated, with any shells just under it, and the rest is frozen. It isn't extrapolated to a complete basis.", "thermal_terms": "An ideal gas at 1 bar, of rigid rotors with PBE0-D3(BJ)'s unscaled harmonic vibrations. The entropy of modes under about 100 cm⁻¹ is damped by Grimme's formula. Only one conformer counts, so entropies and free energies of floppy molecules are rough. All the methods share these terms, and the spin–orbit shift.", "charges_and_bond_orders": "Intrinsic charges and spin populations come from the DFT code's own form of intrinsic atomic orbitals, and bond orders are Wiberg–Mayer indices in similar orbitals.", "spin_orbit_coupling": "Its shift is that of self-consistent two-component PBE0, in a triple-zeta basis with spin–orbit core potentials on heavy atoms. A light degenerate radical has its first-order lowering instead, and a free F, Cl or Br atom has its hydride's shift plus that lowering (an atom's from the DFT code's built-in PBE atom)."}, "check_against_measurements": "This reaction counts as unchecked, as the check had too few cases like it. On 36 measured main-group bond enthalpies (nearly all to H, halogens or alkyls, and none of them to Ga or In), ωB97M-V is off by a mean of 10 kJ/mol (3.1%), and passes the marks that were set beforehand.", "check_of_the_search": "Of 139 random reactions that were searched again, with 2.5 times the effort and other random starts, 0 of 263 species and 2 of 32 saddles came out over 4 kJ/mol lower. The largest fall in a barrier was 41 kJ/mol (13%). The reaction enthalpies moved by a mean of 0.1 kJ/mol (0.04%). That leaves out 1 whose repeat hadn't ended.", "products_less_reactants": {"enthalpy_at_298_K_kJ_per_mol": {"ωB97M-V": 297.1, "PBE0-D3(BJ)": 272.4, "r²SCAN-D4": 245.0, "ωB97M(2)": 299.8, "CCSD(T)": 294.4}, "agreement": "The 5 values agree on its sign. They span 55 kJ/mol, or 18% of ωB97M-V's.", "its_parts_kJ_per_mol": {"ωB97M-V electronic energy": 313.2, "spin–orbit shift": -0.2, "PBE0-D3(BJ) zero-point energy": -19.8, "heating to 298 K": 3.9}, "PBE0-D3(BJ)_entropy_at_298_K_J_per_mol_K": 157, "ωB97M-V_Gibbs_energy_at_1_bar_kJ_per_mol": {"298 K": 250, "500 K": 218, "700 K": 185}, "D3(BJ)_dispersion's_part_of_PBE0's_value_kJ_per_mol": 9.3}, "the_broken_bond_in_PBE0-D3(BJ)": {"ligand": "NH2", "distances_Å": {"Sn–N": 2.03}, "bond_order": 0.82, "relaxed_force_constant_N_per_m": 256, "ligand's_intrinsic_charge_e": -0.38, "ligand's_Bader_charge_e": -0.53, "electronic_energy_to_part_the_unrelaxed_fragments_kJ_per_mol": 323, "their_relaxation_afterwards_kJ_per_mol": {"the rest": -34, "the ligand": -2}}, "ceilings_on_the_rate": {"method": "A rough ceiling, as no path was searched: the equilibrium constant, times the rate at which the two products would rejoin if every collision of hard spheres 5 Å across did so, and at most kT/h. A barrier to rejoining, a change of spin or the need to line up makes the real rate lower, perhaps by powers of ten. It's the forward rate alone, in the high-pressure limit, so a small molecule at a reactor's pressure can be far slower, and a surface far faster. The rates aren't checked against measurements, and an error of 10 kJ/mol changes one 8-fold at 300 °C. The methods share their entropies, whose error can be tenfold too, and isn't in the spread.", "200 °C": {"log10_of_the_rate_per_s": {"ωB97M-V": -14.5, "PBE0-D3(BJ)": -11.8, "r²SCAN-D4": -8.8, "ωB97M(2)": -14.8, "CCSD(T)": -14.2}, "spread_across_methods_in_powers_of_ten": 6.1, "in_ωB97M-V": {"set_by": "the products' parting", "ΔH_kJ_per_mol": 296, "log10_of_the_prefactor_of_exp(−ΔH/RT)_per_s": 18.2}}, "300 °C": {"log10_of_the_rate_per_s": {"ωB97M-V": -8.8, "PBE0-D3(BJ)": -6.6, "r²SCAN-D4": -4.1, "ωB97M(2)": -9.1, "CCSD(T)": -8.6}, "spread_across_methods_in_powers_of_ten": 5.0, "in_ωB97M-V": {"set_by": "the products' parting", "ΔH_kJ_per_mol": 296, "log10_of_the_prefactor_of_exp(−ΔH/RT)_per_s": 18.1}}, "400 °C": {"log10_of_the_rate_per_s": {"ωB97M-V": -4.8, "PBE0-D3(BJ)": -2.9, "r²SCAN-D4": -0.8, "ωB97M(2)": -5.0, "CCSD(T)": -4.6}, "spread_across_methods_in_powers_of_ten": 4.3, "in_ωB97M-V": {"set_by": "the products' parting", "ΔH_kJ_per_mol": 295, "log10_of_the_prefactor_of_exp(−ΔH/RT)_per_s": 18.1}}}, "species": [{"species": "Sn(NH2)(NMe2)3", "name": "amidotris(dimethylamido)tin", "formula": "C6H20N4Sn", "spin": "singlet", "starts_relaxed": {"by the learned potential": 32, "by DFT, until clearly higher": 2}, "in_PBE0-D3(BJ)": {"bonds_to_the_centre": [{"ligand": "NH2", "count": 1, "distances_Å": {"Sn–N": 2.03}, "bond_order": 0.82, "relaxed_force_constant_N_per_m": 256, "ligand's_intrinsic_charge_e": -0.38}, {"ligand": "NMe2", "count": 3, "distances_Å": {"Sn–N": 2.019}, "bond_order": 0.78, "relaxed_force_constant_N_per_m": 261, "ligand's_intrinsic_charge_e": -0.37}], "angles_degrees": {"N–Sn–N": [103, 104, 121, 122]}, "centre's_charge_e": {"intrinsic": 1.5, "Bader": 2.17}, "dipole_moment_D": 0.59, "highest_filled_level_eV": -5.75, "orbital_gap_eV": 5.24, "zero_point_energy_kJ_per_mol": 709.8, "entropy_at_298_K_J_per_mol_K": 559, "strongest_harmonic_infrared_bands_[cm⁻¹,km/mol]": [[547, 167], [991, 314], [1234, 193], [2954, 673], [3007, 356]], "atoms_Å": "Sn 0.000 0.000 0.000; N -0.988 1.769 0.130; H -1.475 1.883 1.010; H -1.666 1.892 -0.610; C 1.823 1.211 2.052; N 1.190 -0.015 1.632; C 2.002 -1.178 1.890; H 2.812 1.363 1.591; H 1.972 1.211 3.140; H 1.204 2.074 1.802; H 2.169 -1.297 2.969; H 1.507 -2.083 1.531; H 2.994 -1.125 1.413; C -1.464 -2.236 1.366; N -0.950 -1.778 0.099; C -1.745 -2.219 -1.020; H -0.859 -1.854 2.190; H -1.442 -3.333 1.415; H -2.507 -1.927 1.542; H -1.347 -1.825 -1.956; H -2.800 -1.910 -0.945; H -1.735 -3.315 -1.088; C 1.290 1.240 -2.410; N 0.774 0.008 -1.865; C 1.501 -1.150 -2.323; H 2.360 1.389 -2.195; H 1.177 1.253 -3.502; H 0.748 2.099 -2.011; H 2.578 -1.100 -2.094; H 1.106 -2.061 -1.868; H 1.408 -1.256 -3.412"}}, {"species": "Sn(NMe2)3", "name": "tris(dimethylamido)tin", "formula": "C6H18N3Sn", "spin": "doublet", "⟨S²⟩_in_ωB97M-V": 0.764, "starts_relaxed": {"by the learned potential": 32, "by DFT, until clearly higher": 2}, "in_PBE0-D3(BJ)": {"bonds_to_the_centre": [{"ligand": "NMe2", "count": 3, "distances_Å": {"Sn–N": 2.069}, "bond_order": 0.83, "relaxed_force_constant_N_per_m": 189, "ligand's_intrinsic_charge_e": -0.3}], "angles_degrees": {"N–Sn–N": [101]}, "centre's_charge_e": {"intrinsic": 0.9, "Bader": 1.41}, "centre's_intrinsic_spin_population": 0.34, "dipole_moment_D": 0.36, "highest_filled_level_eV": -5.2, "orbital_gap_eV": 2.3, "zero_point_energy_kJ_per_mol": 639.6, "entropy_at_298_K_J_per_mol_K": 522, "strongest_harmonic_infrared_bands_[cm⁻¹,km/mol]": [[975, 198], [1231, 113], [1449, 114], [2956, 1004], [3004, 256]], "atoms_Å": "Sn 0.000 0.000 0.000; C -1.165 -0.045 2.796; N -1.514 -0.145 1.403; C -2.623 -1.034 1.175; H -0.318 0.631 2.938; H -0.903 -1.011 3.254; H -2.011 0.361 3.367; H -3.508 -0.668 1.715; H -2.440 -2.062 1.525; H -2.865 -1.068 0.112; C -0.984 -2.053 -2.000; N -0.987 -0.644 -1.701; C -0.980 0.171 -2.887; H -1.888 -2.320 -2.564; H -0.982 -2.646 -1.082; H -0.121 -2.371 -2.605; H -0.108 -0.006 -3.536; H -1.872 -0.046 -3.492; H -1.003 1.228 -2.617; C -0.476 2.938 0.684; N 0.031 2.044 -0.324; C 1.142 2.603 -1.050; H 0.277 3.221 1.437; H -0.819 3.870 0.214; H -1.324 2.484 1.197; H 1.509 1.901 -1.802; H 1.992 2.880 -0.407; H 0.827 3.515 -1.575"}}, {"species": "NH2", "name": "aminyl radical", "formula": "H2N", "smiles": "[NH2]", "spin": "doublet", "⟨S²⟩_in_ωB97M-V": 0.753}], "run_times": ["search over shapes, conformers and spins, with the learned potential OrbMol-v2, 3 runs (3 to 31 atoms): 13 to 840 s each on 4 vCPUs (AMD EPYC).", "PBE0-D3(BJ) relaxations and vibrations, in the DFT code, 2 runs (28 to 31 atoms): 198 to 373 s each on 16 vCPUs (AMD EPYC).", "single points in four functionals, with PBE0's charges and bond orders, in the DFT code, 2 runs (28 to 31 atoms): 77 to 86 s each on 16 vCPUs (AMD EPYC).", "PBE0-D3(BJ) relaxations and vibrations, in the DFT code (3 atoms): 11 s on 4 vCPUs (AMD EPYC).", "single points in four functionals, with PBE0's charges and bond orders, in the DFT code (3 atoms): 13 s on 4 vCPUs (AMD EPYC).", "PBE0 single points without and with spin–orbit coupling, in the DFT code, 2 runs (28 to 31 atoms): 15 to 111 s each on 8 vCPUs (AMD EPYC).", "CCSD(T) in a triple-zeta basis, and MP2 in a quadruple-zeta one, in the DFT code (31 atoms): 59 s on one H200.", "CCSD(T) in a triple-zeta basis, and MP2 in a quadruple-zeta one, in the DFT code (28 atoms): 130 s on one H100.", "PBE0 single points without and with spin–orbit coupling, in the DFT code (3 atoms): 6 s on 4 vCPUs (AMD EPYC).", "CCSD(T) in a triple-zeta basis, and MP2 in a quadruple-zeta one, in the DFT code (3 atoms): 6 s on 4 vCPUs (AMD EPYC).", "PBE0-D3(BJ) single points of the two unrelaxed fragments, in the DFT code (28 atoms): 21 s on 8 vCPUs (AMD EPYC)."]}